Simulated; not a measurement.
{"material": "AlN with Ca on 16.7% of the cation sites and Zr on 16.7% of the cation sites, as a (0001) film at +3% biaxial strain", "series": ["AlN with 8 X on cation sites and 8 Zr on cation sites, in a cell of 48 formula units, as a film at +3% strain: the element X changes", "AlN with 8 Ca on cation sites and 8 X on cation sites, in a cell of 48 formula units, as a film at +3% strain: the element X changes", "AlN with n Ca on cation sites and n Zr on cation sites, in a cell of 48 formula units, as a film at +3% strain: the number n changes", "AlN with 8 Ca on cation sites and 8 Zr on cation sites, in a cell of 48 formula units, as a film: the strain changes"], "method": "Plane-wave PAW DFT in our DFT code, with static nuclei, in a neutral periodic cell of 48 formula units, Al32Ca8Zr8N48. Structures were searched with the learned potential PET-MAD, which also proposed the steps, and relaxed on r²SCAN+rVV10's forces at the k-point (¼, ¼, ¼). Values in r²SCAN, PBEsol and LDA are each relaxed again in that functional, on its own lattice, and HSE06's are single points on the r²SCAN+rVV10 structures. Energies, gaps and charges are taken on four k-points that include Γ, after a search for lower electronic states, which also tries spin in the main method, and in the others if the gap is narrow. A gap is between the last filled and the first empty level there, a defect's included. The smooth cutoff is centred at 570 eV, or 510 eV in HSE06. The film is a bulk cell with no surfaces, whose plane is held at this strain from the same composition's stress-free wurtzite phase (positive is tensile). Its height is free. The cations are in one fixed quasi-random arrangement. Coordinations are Hoppe's effective ones, with their weighted bond lengths. The dopants' and vacancies' sites aren't searched again in the reversed state, so it can differ in energy. Uniform reversal is a climbing elastic band on which the columns of atoms along c are held in step. The atoms are otherwise free. A barrier is its top over the starting state. That top wasn't tested for a second unstable direction, so a lower way may lie beside it. The polarisation is half the charge that a reversal moves along c, by Berry phases. Those phases, and the images' and the reversed state's energies, are at (¼, ¼, ¼). The steepest slope is the field along c at which the band's own path would run downhill throughout. Nothing is relaxed in a field, so it only estimates the intrinsic coercive field. Real films switch by nuclei and moving walls, at lower fields. The free path holds no atoms, and its barrier depends on the cell's size. It was searched with PET-MAD, on which its way between the saddles rests. The other methods have only the saddle that is highest in the main one.", "known_errors": ["The checks against measurements give mean differences, for r²SCAN+rVV10 unless another method is named. Our marks were set beforehand. A value's is in brackets, and changes between compositions or stresses have to be within 50% of their size, with 80% going the right way.", "The polarisation, against the remanent one of AlScN, AlBN, AlYN, AlGdN, GaScN and ZnMgO films: 7% off on 15 values (mark 10%); the changes are 37% off; 6 of 6 go the right way. This met our marks.", "The steepest slope of a uniform reversal's energy against its polarisation, in stress-free cells, against alloy films' coercive fields: 4.0 times as large on 9 values (mark 50%). This missed our marks. In clamped AlScN it's 6 times. Films switch by nuclei and moving walls.", "That slope's relative changes, against those of coercive fields: the changes are 39% off; 12 of 14 go the right way. This met our marks.", "Barriers have no measured values. Other dopants weren't checked, nor the effects of vacancies.", "VASP's r²SCAN+rVV10 differs by 1% on 6 barriers (of 228 meV per formula unit on average).", "In undoped crystals, on 24 barriers (of 409 meV per formula unit on average), the differences from the RPA are 3% for r²SCAN+rVV10, 4% for r²SCAN, 8% for PBEsol, 4% for LDA and 2% for HSE06.", "The free path is searched twice, the second time harder, and the lower sound one is kept. ", "Our DFT code warns that the Berry phases' mesh is coarse, but 2×2×4 k-points changed 7 polarisations by 0.2% at most.", "Another quasi-random arrangement of the dopants changed 12 uniform barriers by 4% on average, and 19 meV per formula unit at most."], "starting_state": {"r²SCAN+rVV10": {"a_A": 3.405, "c_A": 4.976, "c_over_a": 1.461, "mean_u": 0.405, "least_and_most_buckling_of_a_column_A": [0.11, 0.65], "volume_per_cation_site_A3": 24.98, "by_element": {"Al": {"coordination": 3.8, "bond_A": 1.932, "bader_charge_e": 2.48}, "Ca": {"coordination": 4.3, "bond_A": 2.318, "bader_charge_e": 1.44}, "Zr": {"coordination": 4.0, "bond_A": 2.09, "bader_charge_e": 2.28}, "N": {"coordination": 3.5, "bond_A": 1.972, "bader_charge_e": -2.27}}, "mean_stress_in_the_plane_GPa": 7.6}, "gap_eV": {"r²SCAN+rVV10": 1.77, "HSE06": 2.53}}, "uniform_reversal": {"by the layered hexagonal structure": {"motion": "Each buckled layer flattens, and buckles the other way.", "barrier_meV_per_formula_unit": {"r²SCAN+rVV10": 151.8, "r²SCAN": 161.7, "PBEsol": 114.7, "LDA": 108.6, "HSE06": 151.7}, "polarisation_uC_per_cm2": {"r²SCAN+rVV10": 93.7, "r²SCAN": 94.5, "PBEsol": 90.9, "LDA": 90.7}, "steepest_slope_as_a_field_there_and_back_MV_per_cm": {"r²SCAN+rVV10": [17.1, 17.0], "r²SCAN": [18.0, 17.7], "PBEsol": [13.7, 13.6], "LDA": [13.6, 13.5]}, "reversed_state's_energy_meV_per_formula_unit": {"r²SCAN+rVV10": -18.2, "r²SCAN": -16.7, "PBEsol": -17.6, "LDA": -19.4}, "r²SCAN+rVV10": {"anions'_mean_travel_against_the_cations_A": 0.932, "effective_charge_of_an_anion_over_that_travel_e": -3.14, "images": {"charge_switched_uC_per_cm2": [0.0, 6.6, 15.8, 28.6, 45.6, 66.5, 89.0, 118.3, 142.0, 159.2, 171.8, 181.0, 187.4], "energy_meV_per_formula_unit": [0.0, 7.4, 29.7, 63.8, 103.7, 138.1, 151.6, 129.9, 86.1, 45.3, 12.1, -10.4, -18.2], "largest_force_left_eV_per_A": 0.04}}, "top": {"r²SCAN+rVV10": {"a_A": 3.405, "c_A": 4.526, "c_over_a": 1.329, "mean_u": 0.4943, "least_and_most_buckling_of_a_column_A": [0.0, 0.07], "volume_per_cation_site_A3": 22.72, "by_element": {"Al": {"coordination": 3.8, "bond_A": 1.925, "bader_charge_e": 2.5}, "Ca": {"coordination": 4.7, "bond_A": 2.246, "bader_charge_e": 1.39}, "Zr": {"coordination": 4.4, "bond_A": 2.093, "bader_charge_e": 2.29}, "N": {"coordination": 3.7, "bond_A": 1.974, "bader_charge_e": -2.28}}, "mean_stress_in_the_plane_GPa": -7.8}, "gap_eV": {"r²SCAN+rVV10": 0.94, "HSE06": 1.62}}}}, "lowest_free_path_found": {"search": "PET-MAD relaxed 10 paths, towards 1 reversed state. The one that was kept, by its r²SCAN+rVV10 top, began as the route by the layered hexagonal structure, taken by single columns. It has 17 high summits in PET-MAD, of which r²SCAN+rVV10 refined 1.", "barrier_meV_per_formula_unit": {"r²SCAN+rVV10": 34.3, "r²SCAN": 34.3, "PBEsol": 30.4, "LDA": 29.5, "HSE06": 33.8}, "r²SCAN+rVV10": {"barrier_eV_per_cell": 1.65, "barrier_over_the_lowest_uniform_one": 0.23, "columns_at_the_top": {"under a fifth of the way": 10, "on their way": 2, "over four fifths of the way": 12}}, "top": {"r²SCAN+rVV10": {"a_A": 3.405, "c_A": 4.953, "c_over_a": 1.455, "mean_u": 0.4989, "least_and_most_buckling_of_a_column_A": [-0.59, 0.61], "volume_per_cation_site_A3": 24.86, "by_element": {"Al": {"coordination": 3.9, "bond_A": 1.93, "bader_charge_e": 2.48}, "Ca": {"coordination": 4.4, "bond_A": 2.324, "bader_charge_e": 1.44}, "Zr": {"coordination": 4.0, "bond_A": 2.093, "bader_charge_e": 2.3}, "N": {"coordination": 3.5, "bond_A": 1.968, "bader_charge_e": -2.28}}, "mean_stress_in_the_plane_GPa": 6.2}, "gap_eV": {"r²SCAN+rVV10": 2.16, "HSE06": 2.9}}}, "changes": {"from": "AlN with Ca on 16.7% of the cation sites and Zr on 16.7% of the cation sites, as a (0001) film at 0% biaxial strain", "the barrier to uniform reversal by the layered hexagonal structure, in meV per formula unit": {"r²SCAN+rVV10": -155.4, "r²SCAN": -152.9, "PBEsol": -151.2, "LDA": -155.6, "HSE06": -153.4, "methods_agree_on_the_sign": "yes"}, "the barrier on the lowest free path found, in meV per formula unit": {"r²SCAN+rVV10": 1.4, "r²SCAN": 6.3, "PBEsol": -3.9, "LDA": -8.6, "HSE06": 8.2, "methods_agree_on_the_sign": "no"}, "the polarisation that reverses by the layered hexagonal structure, in μC/cm²": {"r²SCAN+rVV10": -17.4, "r²SCAN": -16.7, "PBEsol": -19.0, "LDA": -20.1, "methods_agree_on_the_sign": "yes"}}, "r²SCAN+rVV10_structure_at_the_top_by_the_layered_hexagonal_structure": {"cell_A": [[10.214, 0.0, 0.0], [0.0, 11.795, 0.0], [0.0, 0.0, 9.052]], "fractional_positions": {"Al": "0.0017 0.0197 0.9765; 0.1593 0.2508 0.9820; 0.9965 0.1605 0.2413; 0.9923 0.0060 0.4775; 0.1560 0.2512 0.4726; 0.9954 0.1706 0.7132; 0.1532 0.4146 0.7179; 0.9895 0.6764 0.2349; 0.1635 0.9328 0.2303; 0.9879 0.5016 0.4816; 0.9851 0.6697 0.7167; 0.1587 0.9226 0.7253; 0.3281 0.1672 0.2361; 0.5046 0.4069 0.2387; 0.5042 0.2471 0.4835; 0.3348 0.4970 0.9736; 0.5103 0.7338 0.9542; 0.5099 0.9166 0.2342; 0.5200 0.7477 0.5007; 0.5137 0.9060 0.7267; 0.8378 0.2453 0.9645; 0.6683 0.1604 0.2461; 0.6758 0.9939 0.4811; 0.8305 0.2430 0.4899; 0.6708 0.1596 0.7149; 0.8359 0.4094 0.7187; 0.6654 0.4923 0.9588; 0.8385 0.9278 0.2234; 0.6743 0.4977 0.4977; 0.8286 0.7598 0.4875; 0.6840 0.6631 0.7258; 0.8419 0.9270 0.7293", "Ca": "0.1619 0.4130 0.2271; 0.3457 0.9961 0.9766; 0.3477 0.0017 0.4802; 0.3172 0.1584 0.7227; 0.5050 0.4152 0.7251; 0.3322 0.6804 0.7275; 0.6661 0.0042 0.9767; 0.8217 0.7655 0.9695", "Zr": "0.9966 0.4992 0.9660; 0.1603 0.7622 0.9743; 0.1550 0.7584 0.4787; 0.5022 0.2518 0.9778; 0.3439 0.6698 0.2239; 0.3307 0.4912 0.4857; 0.8265 0.4045 0.2336; 0.6742 0.6628 0.2279", "N": "0.9974 0.0047 0.2323; 0.1559 0.2294 0.2334; 0.9924 0.1672 0.4778; 0.1432 0.4182 0.4794; 0.0068 0.0109 0.7155; 0.1373 0.2625 0.7152; 0.9992 0.1773 0.9710; 0.1729 0.4155 0.9654; 0.9762 0.5200 0.2226; 0.1547 0.7556 0.2253; 0.9825 0.6619 0.4745; 0.1451 0.9234 0.4614; 0.9914 0.5039 0.7211; 0.1313 0.7637 0.7210; 0.0011 0.6658 0.9708; 0.1456 0.9282 0.9877; 0.3398 0.9975 0.2302; 0.5065 0.2460 0.2328; 0.3305 0.1984 0.4601; 0.5172 0.4119 0.4694; 0.3349 0.9533 0.7250; 0.5155 0.2324 0.7253; 0.3195 0.1848 0.9925; 0.4995 0.4263 0.9846; 0.3556 0.4987 0.2294; 0.5115 0.7558 0.2311; 0.3437 0.6739 0.4701; 0.5311 0.8996 0.4732; 0.3094 0.4936 0.7151; 0.5331 0.7457 0.7192; 0.3399 0.6597 0.9823; 0.5121 0.8814 0.9805; 0.6722 0.0003 0.2426; 0.8337 0.2328 0.2336; 0.6682 0.1637 0.4739; 0.8332 0.4107 0.4793; 0.6724 0.9995 0.7096; 0.8304 0.2480 0.7147; 0.6803 0.1850 0.9805; 0.8231 0.4061 0.9691; 0.6584 0.4875 0.2293; 0.8401 0.7661 0.2368; 0.6755 0.6581 0.4742; 0.8402 0.9195 0.4849; 0.6946 0.5063 0.7207; 0.8326 0.7553 0.7085; 0.6558 0.6442 0.9769; 0.8578 0.9395 0.9614"}}, "run_times": ["one route's r²SCAN+rVV10 relaxations and elastic bands in our DFT code, with starts and steps from PET-MAD (96 atoms): 725 s on 8 vCPUs (AMD EPYC 9755).", "a search for paths with PET-MAD, and its r²SCAN+rVV10 saddles in our DFT code, 2 runs (96 atoms): 2,755 to 7,754 s each on 16 vCPUs (AMD EPYC 9755).", "r²SCAN+rVV10 single points in our DFT code, with a search for lower electronic states and Bader charges (96 atoms): 829 s on 8 vCPUs (AMD EPYC 9755).", "the phases, bands and saddle relaxed again in r²SCAN, in our DFT code, with steps from PET-MAD (96 atoms): 529 s on 8 vCPUs (AMD EPYC 9755).", "r²SCAN single points in our DFT code, with a search for lower electronic states (96 atoms): 245 s on 8 vCPUs (AMD EPYC 9755).", "the phases, bands and saddle relaxed again in PBEsol, in our DFT code, with steps from PET-MAD (96 atoms): 407 s on 8 vCPUs (AMD EPYC 9755).", "PBEsol single points in our DFT code, with a search for lower electronic states (96 atoms): 220 s on 8 vCPUs (AMD EPYC 9755).", "the phases, bands and saddle relaxed again in LDA, in our DFT code, with steps from PET-MAD (96 atoms): 467 s on 8 vCPUs (AMD EPYC 9755).", "LDA single points in our DFT code, with a search for lower electronic states (96 atoms): 284 s on 8 vCPUs (AMD EPYC 9755).", "HSE06 single points in our DFT code, with a search for lower electronic states (96 atoms): 58 s on one H100.", "r²SCAN+rVV10 single points in our DFT code, with a search for lower electronic states and Berry phases (96 atoms): 600 s on 8 vCPUs (AMD EPYC 9755).", "r²SCAN single points in our DFT code, with a search for lower electronic states and Berry phases (96 atoms): 585 s on 8 vCPUs (AMD EPYC 9755).", "PBEsol single points in our DFT code, with a search for lower electronic states and Berry phases (96 atoms): 116 s on 8 vCPUs (AMD EPYC 9755).", "LDA single points in our DFT code, with a search for lower electronic states and Berry phases (96 atoms): 110 s on 8 vCPUs (AMD EPYC 9755)."]}